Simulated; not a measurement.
{"material": "amorphous Sn₃₁In₃₀Ga₂₂W₁₇ oxide", "nominal_atomic_percent": {"Ga": 7.56, "In": 10.31, "O": 65.64, "Sn": 10.65, "W": 5.84}, "how_its_cells_were_made": "The learned potential PET-MAD-S 1.6 cooled 6 melts of about 102 atoms (starting temperature 3600 to 4100 K) at 79 to 89 K/ps, with its pressure corrected to DFT's, to 45% of their starting temperature, and then to 300 K in a few ps. VASP, in r²SCAN+rVV10 without spin, then relaxed each glass's atoms and volume at 0 K. Springs kept the hot anions from pairing. So fast a quench leaves more disorder than a real glass has, and the composition may really crystallise or unmix.", "cell": "Number 4 of 6. One cell's values scatter about the glass's.", "atoms_in_the_cell": {"Ga": 7, "In": 11, "O": 67, "Sn": 11, "W": 6}, "structure": {"method": "A learned potential's quench, last relaxed in r²SCAN+rVV10 by our DFT code.", "cubic_cell_side_angstrom": 11.024, "positions_angstrom": {"Ga": [[7.38, 5.03, 10.63], [2.79, 5.52, 0.87], [7.52, 1.02, 6.06], [5.28, 2.57, 4.97], [5.96, 4.34, 7.59], [0.26, 7.37, 2.28], [9.83, 3.4, 10.19]], "In": [[6.16, 10.5, 3.42], [5.86, 5.09, 2.68], [7.5, 7.75, 1.78], [8.79, 9.41, 7.37], [3.25, 5.23, 4.1], [10.34, 2.48, 7.26], [6.27, 6.97, 5.88], [0.53, 10.57, 6.17], [7.15, 10.32, 10.5], [2.81, 1.96, 7.35], [2.06, 2.67, 10.54]], "O": [[2.62, 3.51, 1.41], [0.46, 1.87, 2.83], [0.34, 10.3, 2.06], [10.31, 0.35, 4.49], [1.32, 10.57, 8.29], [9.21, 4.78, 5.96], [9.88, 1.73, 9.37], [4.23, 8.77, 9.03], [1.68, 8.28, 3.12], [7.13, 5.84, 7.48], [8.81, 2.31, 5.78], [3.04, 1.04, 2.64], [4.56, 2.89, 8.1], [5.94, 3.51, 1.14], [6.44, 3.57, 5.96], [6.02, 0.89, 4.93], [1.26, 2.12, 8.7], [3.0, 9.93, 0.67], [9.94, 4.0, 3.37], [1.06, 0.72, 10.88], [1.69, 3.87, 3.98], [6.57, 3.9, 9.35], [0.96, 1.75, 6.08], [0.0, 6.35, 6.79], [2.85, 4.77, 10.12], [3.82, 11.0, 6.98], [2.07, 6.9, 8.4], [1.86, 8.81, 6.19], [5.68, 8.91, 0.62], [4.59, 5.69, 7.66], [8.54, 10.4, 2.91], [3.52, 2.35, 5.46], [4.68, 3.38, 3.43], [6.84, 8.5, 3.6], [6.71, 6.06, 0.99], [9.75, 7.83, 8.32], [10.55, 8.82, 5.4], [10.0, 0.16, 7.45], [9.31, 1.43, 1.48], [9.42, 7.76, 2.73], [5.22, 10.96, 9.75], [4.19, 9.65, 3.64], [7.14, 9.32, 8.62], [6.62, 0.88, 7.71], [3.95, 5.8, 2.23], [2.46, 6.47, 5.51], [8.51, 3.78, 0.39], [2.08, 4.26, 7.35], [5.15, 5.89, 4.59], [5.22, 8.82, 6.31], [7.3, 1.37, 10.6], [10.1, 9.97, 9.92], [7.99, 10.28, 5.64], [7.64, 5.36, 3.84], [8.29, 8.84, 0.27], [0.25, 3.56, 0.25], [0.09, 6.49, 4.09], [8.24, 7.66, 5.98], [8.7, 6.14, 9.88], [0.19, 7.66, 0.45], [3.4, 7.22, 0.1], [2.03, 10.85, 4.59], [1.17, 5.71, 1.82], [5.95, 0.89, 1.91], [9.87, 4.18, 8.47], [7.59, 2.69, 3.43], [4.08, 2.05, 10.75]], "Sn": [[5.44, 10.15, 7.9], [1.96, 1.89, 4.28], [9.74, 7.92, 10.3], [8.77, 8.79, 4.37], [2.39, 10.07, 2.62], [3.53, 9.63, 5.54], [9.12, 5.94, 7.69], [7.51, 2.27, 1.42], [5.7, 1.96, 9.47], [4.35, 2.29, 1.71], [0.62, 3.83, 2.22]], "W": [[8.55, 3.95, 4.49], [0.82, 7.23, 5.51], [0.15, 0.3, 9.42], [10.15, 0.38, 2.74], [4.09, 8.79, 10.8], [2.92, 5.43, 8.36]]}}, "density": {"method": "The volume that VASP's r²SCAN+rVV10 gave after the learned potential's quench.", "known_error": "It was 4% from the measured density (root mean square) in 45 oxide glasses and dense films.", "g_per_cm3": 6.48}, "thermal_conductivity": {"method": "Calculated by the harmonic theory of Allen and Feldman, in r²SCAN+rVV10 without spin, by our plane-wave PAW DFT code. That relaxed the cell's atoms again at its volume, to 0.003 eV/Å, and found its force constants by perturbation theory, at 500 eV and Γ. They were interpolated to 4×4×4 wavevectors, with the long-ranged forces of the Born charges. A mode's diffusivity sums its couplings to the others by the heat flux, and we gave that sum's delta function a Gaussian's standard deviation of 1 meV, which is four spacings of the lower half of the modes. The modes have Bose–Einstein statistics, and the structure is frozen at every temperature. Anharmonicity, the long free paths of sound waves, any electrons' heat and a film's interfaces are left out.", "known_error": "It usually reads low, and it failed its check on films. For about 55 bulk oxide glasses at room temperature, it gave a median 0.8 of the measured value, and 0.65 to 1.1 for eight in ten. About a quarter of those were measured as diffusivities, which we multiplied by our own heat capacities. For 19 oxide and nitride films the median was 0.8 too, but that range was 0.5 to 1.6, and it predicted the changes between one laboratory's films no better than assuming none. In–Zn and In–Ga–Zn oxides read 0.45 to 0.75, and no oxide of Hf or Zr could be checked. Other temperatures are nearly unchecked, and the cold values can be much lower still, as Si₃N₄'s was at 100 K.", "at_300_k_w_per_m_k": 0.685, "along_x_y_and_z_at_300_k_w_per_m_k": [0.69, 0.672, 0.692], "by_temperature_w_per_m_k": {"100 K": 0.384, "150 K": 0.503, "200 K": 0.586, "250 K": 0.644, "300 K": 0.685, "400 K": 0.736, "500 K": 0.765, "600 K": 0.782}}, "dielectric_response": {"method": "Perturbation theory in r²SCAN+rVV10 by our DFT code, on a shifted 2×2×2 mesh, with the ions' part from the harmonic modes at Γ. One soft mode can dominate that part in a cell.", "known_error": "These weren't themselves checked against measurements. In 356 oxide cells both constants were a median 2% above those of a method in VASP, whose static constant erred by about 25% against measured oxides. That one was 1.6 to 1.8 times too high for five of nine films with much La or Zr, and only 0.4 to 0.6 of the four highest measured constants, those of Nb₂O₅, SrTa₂O₆, LaLuO₃ and a bismuth borate.", "electronic_dielectric_constant": 4.05, "static_dielectric_constant": 14.0, "mean_born_charges_e": {"Ga": 3.15, "In": 3.37, "O": -2.03, "Sn": 4.23, "W": 5.05}}, "run_times": ["r²SCAN+rVV10 relaxation, perturbation theory with a field and Allen–Feldman sums in our DFT code (102 atoms): 652 s on 16 vCPUs (AMD EPYC)."]}